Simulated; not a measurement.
{"what": "The least recoil energy that knocks O off a surface, as in sputtering and in the ion step of plasma atomic layer etching", "surface": "bare α-quartz SiO₂(0001), closed by siloxane bridges", "kick": "It's given to the O atom, 50° from the outward normal, towards one azimuth that was drawn at random from those with no atom straight ahead.", "series": "Other records change the material, its ending, the modifier, its coverage, the kicked atoms or the angle.", "method": "Born–Oppenheimer molecular dynamics in plane-wave PAW DFT, with r²SCAN in VASP, a cutoff of 400 eV and no dipole correction. It has Γ alone, Gaussian smearing of 0.08 eV, whose free energy it follows, and the PAW files H, O and Si.", "search": "The kicked atoms are given one common velocity, and the rest start still, at 0 K. Velocity Verlet moves them on VASP's forces, with no thermostat and a time step that keeps each move under about 0.1 Å. As bonds stretch, the electrons are solved again from spin-polarised starts, and a lower state is taken. A trial near the threshold then goes back to about where that state became the lower. The energy that it still gains is added to the outward motion of the kicked atoms and their ligands. A trial ends once the leading atom has turned back, or has come clear, with whatever it carries, by 2.5 Å more than the covalent radii's sum and at least 4 Å, or by 0.8 Å less once it's over the whole slab and pulled by under 0.2 eV/Å. One that does neither in 1.6 ps or 700 steps, or that nears the slab's next image, counts as not leaving. One that is clear counts as leaving if it has energy to spare. That is its kinetic energy along the normal, less the binding that remains and the numerical drift of the total energy, of which a hot molecule, or one with atoms that weren't kicked, is charged only its rise's share. The binding comes from the slab and the fragment calculated apart, each neutral and as it stands. Kicks are tried until one that takes it off and one that doesn't lie within 6%. That assumes that a stronger kick never does less, which can fail where the atom runs into others or can take them with it. Where that seemed likely, a weaker kick was tried too.", "limits": "This is one site and one direction, and counts only the first flight. What leaves is taken to be neutral, and the electrons stay in their lowest state that was found. Their total spin is free to change, which a real flight may be too quick for, and would then cost more. There are no vibrations, which would spread the threshold, and no spin–orbit coupling, which would lower it for a heavy open-shell atom. It isn't the ion energy at which sputtering begins, since an ion passes on only part of its energy, and that has to be turned outwards.", "check_against_measurements": "Three thresholds in r²SCAN were checked against electron-beam damage. A threshold's largest part is the energy to free an atom, which was checked by 24 elements' cohesive energies, without zero-point or spin–orbit terms. In r²SCAN those are a mean of 0.36 eV (6%) off, and the differences between elements 0.51 eV (25%), of which 94% have the right sign. The three thresholds meet the marks that were set beforehand, and those differences miss theirs, of 20%. Neither check has a surface of this sort, so it's unchecked.", "slab": "H₁₄O₇₇Si₃₅, over 144 Å². The slab was cut from the bulk crystal, with five planes of Si. Its lowest layers are held at the bulk's places, and their cut bonds are capped with OH. Its top was annealed with the learned potential PET-MAD-S 1.6, and r²SCAN+rVV10 then chose among several forms. Its highest filled level lies at its back. Its lattice is r²SCAN+rVV10's, from our DFT code. Its free atoms were relaxed in r²SCAN in VASP, to a largest force of 0.02 eV/Å.", "threshold_in_r²SCAN": {"eV": 11.8, "between_eV": [11.44, 12.07], "found": "as the middle of those two kicks, to within 2.7%", "the_O_leaves_just_above_it_as": "O", "ratio_to_the_frozen_removal_energy": 1.3}, "the_kicked_atoms": {"about": "In r²SCAN, before the kick. Bonds are judged by distance, up to 1.25 times the covalent radii's sum, but none is counted between a compound's cations, and only one for an H on a non-metal. Bader's charges scatter by about 0.1 e between like atoms.", "kicked_mass_Da": 16.0, "depth_of_the_O_under_the_highest_atom_Å": 0.0, "bonds_to_the_rest_Å": {"O–Si": [1.61, 1.61]}, "Bader_charges_e": {"the_kicked_O": -1.61, "mean_of_the_atoms_that_hold_it": {"Si": 3.22}}, "the_slab's_gap_on_these_k_points_eV": 6.59}, "frozen_removal_energy": {"about": "The energy to take the kicked atoms far away with every atom frozen, theirs and the slab's, as single points on the r²SCAN structure. The slab and the free atoms are each neutral, and each the lowest that a few starting spins led to. The other methods start from r²SCAN's electronic states, and only rVV10 has long-range dispersion. Nothing relaxes, so it's more than a desorption energy.", "eV": {"r²SCAN": 9.03, "r²SCAN+rVV10": 9.1, "PBEsol": 9.23, "RPBE": 8.29, "HSE06": 8.78}, "the_methods": "agree that it costs energy", "spread_eV": 0.93, "spread_%_of_r²SCAN's": 10.3, "moments_in_r²SCAN_μB": {"free O": 2, "the slab that is left": 0.0}}, "trials_in_r²SCAN": [{"kick_eV": 11.44, "outcome": "the O turned back", "after_fs": 42, "steps_calculated": 30, "highest_rise_Å": 1.27, "gained_by_changes_of_spin_state_eV": 0.03, "drift_of_the_total_energy_%_of_the_kick": 0.9}, {"kick_eV": 12.07, "outcome": "O leaves", "after_fs": 90, "steps_calculated": 55, "highest_rise_Å": 2.96, "kinetic_energy_along_the_normal_eV": 0.51, "binding_that_remains_eV": 0.06, "spare_eV": 0.36, "gained_by_changes_of_spin_state_eV": 0.03, "drift_of_the_total_energy_%_of_the_kick": 0.7}, {"kick_eV": 20.12, "outcome": "O leaves", "after_fs": 33, "steps_calculated": 51, "highest_rise_Å": 2.68, "kinetic_energy_along_the_normal_eV": 4.82, "binding_that_remains_eV": 0.07, "spare_eV": 4.66, "gained_by_changes_of_spin_state_eV": 0.16, "drift_of_the_total_energy_%_of_the_kick": 0.4}], "the_slowest_flight_that_left": {"about": "In r²SCAN, after the kick of 12.07 eV. The rise, the kinetic energy and the pull are along the normal, for the centre of mass of the kicked atoms with any ligands that hung on them, less any that have broken away. Their moment is that within the PAW spheres, which hold only part of it.", "columns": ["fs", "rise_Å", "kinetic_energy_eV", "the_cell's_potential_energy_eV", "pull_back_eV_per_Å", "moment_μB"], "rows": [[6.94, 0.51, 3.69, 2.6, 5.15, 0.0], [17.83, 1.05, 0.97, 8.25, 3.18, 0.1], [35.72, 1.56, 0.61, 9.76, 0.2, 1.35], [53.55, 2.04, 0.57, 9.58, 0.08, 1.5], [71.55, 2.5, 0.55, 9.8, 0.06, 1.57]], "hardest_pull_eV_per_Å": 5.73, "at_a_rise_of_Å": 0.68, "as_O_comes_clear": {"angle_from_the_normal_deg": 16, "kinetic_energy_of_its_sideways_motion_eV": 0.04, "kinetic_energy_of_the_slab_eV": 2.22, "largest_move_of_an_atom_of_the_slab_Å": 0.72}}, "least_energy_of_a_particle_that_could_give_the_kick": {"about": "By the kinematics of one elastic head-on collision, from the r²SCAN threshold. They hold only for one direct hit from behind the atom, as by an electron that has crossed a thin foil, and aren't thresholds for a plasma's ions.", "an_ion_eV": {"He": 18.4, "Ne": 11.9, "Ar": 14.4, "Kr": 21.8, "Xe": 30.4}, "an_electron_keV": 79.5}, "tests_of_the_method": {"The frozen removal energy in r²SCAN on a shifted 2×2 mesh": {"eV": 9.04, "difference_eV": 0.01, "difference_%": 0.1}, "The frozen removal energy in r²SCAN with harder or semicore PAW files at 600 eV": {"eV": 9.04, "difference_eV": 0.01, "difference_%": 0.2}}, "structure": {"about": "In Å, with atoms counted from 0.", "cell": [[12.878, 0.0, 0.0], [-6.439, 11.153, 0.0], [0.0, 0.0, 21.9]], "symbols": ["Si", "Si", "Si", "Si", "Si", "Si", "Si", "O", "O", "O", "O", "O", "O", "O", "O", "O", "O", "O", "O", "O", "O", "Si", "Si", "Si", "Si", "Si", "Si", "Si", "O", "O", "O", "O", "O", "O", "O", "O", "O", "O", "O", "O", "O", "O", "Si", "Si", "Si", "Si", "Si", "Si", "Si", "O", "O", "O", "O", "O", "O", "O", "O", "O", "O", "O", "O", "O", "O", "Si", "Si", "Si", "Si", "Si", "Si", "Si", "O", "O", "O", "O", "O", "O", "O", "O", "O", "O", "O", "O", "O", "O", "Si", "Si", "Si", "Si", "Si", "Si", "Si", "O", "O", "O", "O", "O", "O", "O", "O", "O", "O", "O", "O", "O", "O", "H", "H", "H", "H", "H", "H", "H", "H", "H", "H", "H", "H", "H", "H", "O", "O", "O", "O", "O", "O", "O"], "positions": [[-0.493, 2.562, 3.098], [-1.413, 7.342, 3.098], [4.106, 0.968, 3.098], [3.186, 5.748, 3.098], [2.267, 10.528, 3.098], [7.786, 4.155, 3.098], [6.866, 8.935, 3.098], [0.478, 3.7, 3.697], [-0.442, 8.48, 3.697], [5.077, 2.107, 3.697], [4.157, 6.887, 3.697], [9.677, 0.514, 3.697], [8.757, 5.293, 3.697], [-5.042, 10.073, 3.697], [-2.709, 11.097, 4.291], [2.81, 4.724, 4.291], [1.891, 9.504, 4.291], [7.41, 3.131, 4.291], [6.49, 7.911, 4.291], [-0.869, 1.538, 4.291], [-1.789, 6.317, 4.291], [-3.974, 10.299, 4.89], [1.545, 3.926, 4.89], [0.625, 8.706, 4.89], [6.144, 2.333, 4.89], [5.224, 7.113, 4.89], [10.744, 0.739, 4.89], [-3.054, 5.519, 4.89], [1.939, 2.488, 5.489], [1.022, 7.268, 5.488], [6.539, 0.893, 5.484], [5.62, 5.674, 5.488], [4.704, 10.455, 5.489], [10.223, 4.082, 5.488], [-3.578, 8.86, 5.488], [-4.566, 11.149, 6.125], [0.95, 4.778, 6.123], [0.03, 9.556, 6.124], [5.55, 3.182, 6.125], [4.632, 7.964, 6.124], [10.15, 1.59, 6.124], [-3.649, 6.369, 6.124], [1.859, 1.482, 6.74], [0.939, 6.263, 6.739], [0.017, 11.042, 6.737], [5.539, 4.668, 6.739], [4.621, 9.45, 6.739], [10.142, 3.076, 6.739], [-3.66, 7.855, 6.739], [0.554, 1.579, 7.702], [-0.367, 6.361, 7.701], [-1.29, 11.141, 7.697], [4.232, 4.768, 7.699], [3.314, 9.55, 7.699], [8.835, 3.175, 7.699], [7.912, 7.953, 7.7], [3.1, 1.829, 7.72], [2.18, 6.608, 7.721], [7.697, 0.237, 7.717], [6.78, 5.011, 7.72], [5.861, 9.795, 7.722], [-1.495, 3.42, 7.72], [-2.42, 8.199, 7.72], [-1.366, 3.505, 9.336], [-2.29, 8.285, 9.336], [3.231, 1.913, 9.336], [2.311, 6.692, 9.336], [7.829, 0.319, 9.333], [6.911, 5.096, 9.336], [5.99, 9.878, 9.338], [-0.338, 4.664, 9.74], [-1.261, 9.444, 9.738], [4.262, 3.069, 9.738], [3.339, 7.85, 9.739], [8.861, 1.475, 9.736], [7.94, 6.255, 9.739], [-5.859, 11.035, 9.743], [1.778, 2.194, 9.968], [0.858, 6.974, 9.967], [6.375, 0.603, 9.963], [5.458, 5.378, 9.967], [4.536, 10.16, 9.968], [10.058, 3.787, 9.965], [-3.743, 8.566, 9.967], [0.508, 1.434, 9.328], [-0.413, 6.216, 9.327], [-1.335, 10.996, 9.324], [4.187, 4.621, 9.326], [3.266, 9.402, 9.326], [8.788, 3.027, 9.325], [7.865, 7.807, 9.327], [0.299, 1.628, 2.0], [-0.621, 6.408, 2.0], [4.898, 0.035, 2.0], [3.978, 4.815, 2.0], [3.058, 9.595, 2.0], [8.578, 3.222, 2.0], [7.658, 8.001, 2.0], [-1.658, 3.46, 2.441], [-2.578, 8.24, 2.441], [2.942, 1.867, 2.441], [2.022, 6.647, 2.441], [7.541, 0.274, 2.441], [6.621, 5.054, 2.441], [5.701, 9.833, 2.441], [0.004, 0.703, 2.009], [-0.916, 5.483, 2.009], [-1.836, 10.263, 2.009], [3.683, 3.89, 2.009], [2.764, 8.669, 2.009], [8.283, 2.296, 2.009], [7.363, 7.076, 2.009], [10.314, 3.192, 2.192], [-3.484, 7.972, 2.192], [2.035, 1.599, 2.192], [1.115, 6.379, 2.192], [6.634, 0.006, 2.192], [5.714, 4.786, 2.192], [4.794, 9.565, 2.192], [-0.836, 2.093, 9.893], [-1.757, 6.873, 9.892], [3.76, 0.499, 9.89], [2.843, 5.279, 9.891], [1.919, 10.058, 9.887], [7.443, 3.683, 9.891], [6.52, 8.464, 9.891]], "held_atoms": [0, 1, 2, 3, 4, 5, 6, 7, 8, 9, 10, 11, 12, 13, 14, 15, 16, 17, 18, 19, 20, 21, 22, 23, 24, 25, 26, 27, 91, 92, 93, 94, 95, 96, 97, 98, 99, 100, 101, 102, 103, 104, 105, 106, 107, 108, 109, 110, 111, 112, 113, 114, 115, 116, 117, 118], "kicked_atoms": [77], "direction_of_the_kick": [0.263, -0.719, 0.643], "moves_of_over_0.2_Å_by_the_end_of_the_trial_at_12.07_eV": {"O 28": [0.02, 0.17, 0.31], "O 49": [0.13, -0.19, 0.15], "O 52": [-0.02, -0.45, 0.18], "O 56": [0.13, -0.18, 0.13], "O 61": [0.14, -0.39, 0.15], "Si 63": [0.28, -0.17, 0.13], "Si 65": [-0.21, -0.28, 0.14], "O 71": [0.09, -0.11, -0.15], "O 72": [-0.54, -0.18, 0.45], "O 76": [0.0, -0.13, 0.18], "O 77": [0.41, -2.19, 2.96], "O 80": [-0.03, -0.45, 0.11], "O 82": [0.26, -0.26, 0.13], "Si 84": [0.33, -0.14, 0.14], "Si 87": [-0.16, -0.29, 0.19], "Si 89": [0.21, -0.07, 0.03], "O 119": [0.57, 0.08, 0.32], "O 121": [0.03, -0.17, 0.22], "O 124": [0.23, -0.02, 0.01]}}, "run_times": ["r²SCAN relaxation in VASP (126 atoms): 450 s on 32 vCPUs (AMD EPYC).", "single point in VASP (r²SCAN), 8 runs (125 to 126 atoms): 136 to 293 s each on 32 vCPUs (AMD EPYC, Intel Xeon).", "single points of a free atom or molecule in VASP, in several spin states (r²SCAN), 2 runs (1 atoms): 37 to 46 s each on 16 vCPUs (AMD EPYC).", "a leg of a r²SCAN trajectory in VASP, 7 runs (126 atoms): 2,092 to 4,711 s each on 32 vCPUs (AMD EPYC, Intel Xeon).", "single points in VASP (r²SCAN, r²SCAN+rVV10, PBEsol, RPBE), 2 runs (125 to 126 atoms): 190 to 833 s each on 32 vCPUs (AMD EPYC, Intel Xeon).", "single points of a free atom or molecule in VASP, in several spin states (r²SCAN, r²SCAN+rVV10, PBEsol, RPBE) (1 atoms): 45 s on 16 vCPUs (AMD EPYC).", "r²SCAN single point in VASP, with Bader's charges by critic2 (126 atoms): 130 s on 32 vCPUs (AMD EPYC).", "single points in VASP (r²SCAN, HSE06), 2 runs (125 to 126 atoms): 520 to 608 s each on 32 vCPUs (AMD EPYC, Intel Xeon).", "single points of a free atom or molecule in VASP, in several spin states (r²SCAN, HSE06) (1 atoms): 55 s on 16 vCPUs (AMD EPYC)."]}